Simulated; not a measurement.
{"formula": "BaPd2InAl", "space_group": "P4/nmm", "property": "orbital make-up of the electronic states", "method": {"name": "r²SCAN, with Löwdin's projections of the states", "program": "our DFT code", "known_error": "In our tests on 61 crystals, our DFT code and VASP agreed within 0.05 eV on a centre and 1 point on a share nine times in ten, but another choice of orbitals often changes a share by 10 to 60% of itself, and typically moves a centre by 0.1 eV, or by 0.3 for an early metal's d and 0.7 for a metal's p."}, "notes": ["Our DFT code projects the states on free atoms' orbitals, made orthogonal by Löwdin's method, and our own script averages over energy, so counts and shares are approximate.", "A shell's centre is the mean energy of the middle 80% of its filled states, over all its element's atoms, and its marks are the means around their 10% and 90% points. Its count includes its share of the bonds, so a formally empty shell has one too.", "Energies are from the Fermi level, and states are counted down to −12 eV, or −17 for Ba 5p, In 5s, In 5p and Al 3p. A shell may have gaps between its marks, so its centre is a mean and needn't be a level. Weight in a distant band can pull a mark far out, and the centre too.", "Densities of states are of both spins, and are converged to about 5%, except beside narrow peaks and in dips. Those at the Fermi level are averaged over about 0.1 eV, so beside a steep edge they take in its tail.", "The rest of the states lies in shells that aren't named, such as most elements' outer s, or in no orbital, as between the atoms. Most metals' empty p shells aren't projected on, so their neighbours' counts and shares take in part of that weight.", "The empty d shell of Ba is projected on for the shares, and not for the counts.", "The d shell of Ba is wide enough to take in part of the neighbours' states, so its weight at the Fermi level can be too high.", "These states are calculated without spin–orbit coupling, which would split Ba 5p and In 5p."], "structure": {"origin_choice": 2, "cell": {"a": 4.636, "c": 10.638}, "sites": [["Ba", "2c", 0.25, 0.25, 0.2362], ["Pd", "2a", 0.75, 0.25, 0], ["Pd", "2c", 0.25, 0.25, 0.6496], ["In", "2b", 0.75, 0.25, 0.5], ["Al", "2c", 0.25, 0.25, 0.8966]], "relaxed_in": "r²SCAN", "starting_structure": "a calculated one from the Open Quantum Materials Database"}, "values": {"filled_shells": {"Ba 5p": {"electrons_per_atom": 5.9, "centre_eV": -13.43, "lower_mark_eV": -13.5, "upper_mark_eV": -12.4}, "Pd 4d": {"electrons_per_atom": 9.4, "centre_eV": -3.16, "lower_mark_eV": -4.3, "upper_mark_eV": -2.2}, "In 5s": {"electrons_per_atom": 1.3, "centre_eV": -5.35, "lower_mark_eV": -7.7, "upper_mark_eV": -1.2}, "In 5p": {"electrons_per_atom": 2.1, "centre_eV": -2.74, "lower_mark_eV": -7.3, "upper_mark_eV": -0.2}, "Al 3p": {"electrons_per_atom": 2.2, "centre_eV": -2.47, "lower_mark_eV": -5.8, "upper_mark_eV": -0.3}}, "states_at_the_fermi_level_per_eV_per_atom": 0.53, "mean_states_per_eV_per_atom_in_ranges_from_the_fermi_level": {"−1.5 to 0 eV": 0.42, "−0.3 to 0 eV": 0.55, "0 to 0.3 eV": 0.5, "0 to 1.5 eV": 0.51}, "shares_at_the_fermi_level_percent": {"In 5p": 31, "Ba 5d": 21, "Al 3p": 18, "Pd 4d": 15, "In 5s": 2, "the rest": 12}, "states_at_the_fermi_level_per_eV_per_atom_of_its_element": {"Ba 5d": 0.55, "Pd 4d": 0.21, "In 5s": 0.063, "In 5p": 0.83, "Al 3p": 0.49}}, "ground_state": {"method": "r²SCAN", "program": "our DFT code", "energy_above_hull_meV_per_atom": 80, "magnetic_order": "none"}, "notes_on_the_results": {"notes": ["Within 1.5 eV of the Fermi level the density of states, per eV and atom and averaged over about 0.1 eV, is highest (0.62) at +0.70 eV. Within 1.5 eV of the Fermi level it is lowest (0.25) at −1.40 eV."]}, "run_times": {"this_property": ["Our DFT code, r²SCAN single point with density of states, 2 runs (10 atoms, 256 k-points, 1,372-point k-mesh for the density of states): 33 to 48 s each on 16 vCPUs (Intel Xeon).", "Of these, the runs added for the analysis of the shells (methods run: r²SCAN) used 8.8 vCPU-minutes.", "Of these, the runs added for the analysis of the Fermi level (methods run: r²SCAN) used 13 vCPU-minutes.", "A calculation may also rest on runs that weren't added for it."]}}